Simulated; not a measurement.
{"formula": "Ca2VPt3Si4", "space_group": "P-4m2", "property": "Bader charges", "method": {"name": "r²SCAN, with Bader's analysis of the density", "program": "our DFT code", "known_error": "In our tests on over 100 crystals, our DFT code's and VASP's mean charges of an element differed by 0.01 e in the median, and by about 0.3 e at most, in perchlorates, where our DFT code's match a calculation with all the electrons."}, "notes": ["Sites are numbered by element in the order of the structure's list, and are given only where an element's atoms differ by 0.05 e or more.", "A Bader charge is not an oxidation state: in a salt it's usually smaller, and in an alloy it also counts how the atoms share the space.", "Our own script averages the atoms' charges, and gives any maximum of the density on a bond between two like atoms of a non-metal or metalloid to those atoms.", "Electrons between the atoms, as in an electride, count as an atom's unless the density has a maximum there.", "The values leave out spin–orbit coupling.", "The remaining notes are on the crystal's structure and ground state.", "A non-collinear magnetic order, of which none was calculated, may be lower.", "r²SCAN can give a metal moments that are too large, or that the real one lacks, and can choose the wrong order."], "values": {"mean_charges_e": {"Ca": 1.42, "V": 0.91, "Pt": -1.93, "Si": 0.51}, "charges_of_unlike_sites_e": {"Pt1": -1.62, "Pt2": -2.09, "Si1": 1.08, "Si2": 1.09, "Si3": -0.06}, "mean_basin_volumes_Å3": {"Ca": 12.9, "V": 12.5, "Pt": 26.2, "Si": 14.6}}, "structure": {"cell": {"a": 4.147, "c": 10.186}, "sites": [["Ca", "2g", 0, 0.5, 0.2529], ["V", "1a", 0, 0, 0], ["Pt", "1b", 0.5, 0.5, 0], ["Pt", "2g", 0, 0.5, 0.6236], ["Si", "1c", 0.5, 0.5, 0.5], ["Si", "1d", 0, 0, 0.5], ["Si", "2g", 0, 0.5, 0.8647]], "relaxed_in": "r²SCAN", "starting_structure": "a calculated one from the Alexandria database"}, "ground_state": {"method": "r²SCAN", "program": "our DFT code", "energy_above_hull_meV_per_atom": 43, "magnetic_order": "antiferromagnetic"}, "run_times": {"this_property": ["Our DFT code, r²SCAN single point with Bader charges (20 atoms, 294 k-points, spin-polarised): 90 s on 16 vCPUs (AMD EPYC)."]}}